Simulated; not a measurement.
{"formula": "CaPd4CuGa2", "space_group": "R-3m", "property": "relaxed structure and formation energy", "method": {"name": "r²SCAN", "program": "dft", "known_error": "On alloys and other crystals with few anions or none in our tests, it missed measured formation enthalpies by 0.05 eV per atom and volumes by 1.5% on average. Its competing phases and elements may have used any of our builds. Put on one zero, their energies agreed within 0.13 meV per atom in nine of ten, but about one magnetic run in fifty ended in another state."}, "notes": ["A learned potential took the relaxation's first steps, and DFT finished it. No distortion of lower symmetry was looked for, except any that an order of spins or orbitals brings, so the crystal may be unstable against one.", "The hull is built from a list of measured and predicted phases of these elements, in the same method. Most of those were relaxed by a learned potential and then loosely by DFT, which in a few left the potential's cell as it was.", "In our tests the cohesive energies of 22 transition metals missed by 0.4 eV per atom on average, and a compound carries its elements' errors in proportion.", "The states at the Fermi level are averaged over about 0.1 eV.", "A label such as Pd1 counts that element's sites, in the structure's order.", "The formation energy is relative to fcc Ca, fcc Pd (ferromagnetic in r²SCAN, unlike the real metal; the moments lower that metal by about 10 meV per Pd atom), fcc Cu and α-Ga.", "Our list of phases has no other structure of this formula, so none was compared."], "values": {"formation_energy_eV_per_atom": -0.576, "energy_above_hull_meV_per_atom": 88, "cohesive_energy_eV_per_atom": 4.08, "band_gap_eV": 0.0, "states_at_fermi_level_per_eV_per_atom": 0.45, "unenhanced_sommerfeld_coefficient_mJ_per_K2_per_mol_of_atoms": 1.06, "density_g_per_cm3": 8.37, "volume_Å3_per_atom": 16.59, "magnetic_order": "none", "dimensions_of_bonding": 3, "is_polar": false, "nearest_neighbours_Å": {"Pd–Cu": 2.47, "Pd–Ga": 2.56, "Ca–Pd": 3.02}, "neighbours": {"Ca": "8 Pd (6 at 3.02 and 2 at 3.28 Å) and 6 Ga at 3.47 Å", "Pd1": "4 Ga (3 at 2.60 and 1 at 2.71 Å), 3 Cu at 2.63 Å, 6 Pd (3 at 2.90 and 3 at 3.09 Å) and 1 Ca at 3.28 Å", "Pd2": "1 Cu at 2.47 Å, 3 Ga at 2.56 Å, 3 Pd at 2.90 Å and 3 Ca at 3.02 Å", "Cu": "8 Pd (2 at 2.47 and 6 at 2.63 Å) [cube]", "Ga": "7 Pd (3 at 2.56, 3 at 2.60 and 1 at 2.71 Å), 3 Cu at 3.03 Å and 3 Ca at 3.47 Å"}, "lowest_mixture_of_other_formulas": [{"formula": "CaPd3Ga2", "space_group": "Imma", "share_of_atoms": 0.45, "formation_energy_eV_per_atom": -0.818, "structure_is_from": "our own calculations"}, {"formula": "Ca2Pd9Ga3", "space_group": "C2/c", "share_of_atoms": 0.35, "formation_energy_eV_per_atom": -0.705, "structure_is_by_analogy": true}, {"formula": "Pd2CuGa", "space_group": "I4/mmm", "share_of_atoms": 0.1, "formation_energy_eV_per_atom": -0.495, "structure_is_from": "OQMD"}, {"formula": "Cu", "share_of_atoms": 0.1}], "energy_above_that_mixture_meV_per_atom": 88}, "structure": {"cell": {"a": 4.264, "c": 25.291}, "sites": [["Ca", "3a", 0, 0, 0], ["Pd", "6c", 0, 0, 0.1296], ["Pd", "6c", 0, 0, 0.4022], ["Cu", "3b", 0, 0, 0.5], ["Ga", "6c", 0, 0, 0.2366]], "relaxed_in": "r²SCAN", "before_relaxation": {"source": "a calculated one from the Alexandria database", "space_group": "R-3m", "cell": {"a": 4.345, "c": 24.979}, "sites": [["Ca", "3a", 0, 0, 0], ["Pd", "6c", 0, 0, 0.1279], ["Pd", "6c", 0, 0, 0.4001], ["Cu", "3b", 0, 0, 0.5], ["Ga", "6c", 0, 0, 0.2374]]}}, "notes_on_the_results": {"notes": ["No lower state came from starting with parallel spins."]}, "run_times": {"relaxation_and_ground_state": ["The learned potential PET-MAD, first guess at the structure, which DFT may not use (8 atoms): 14 s on 4 vCPUs (AMD EPYC).", "r²SCAN single point, 5 runs (8 atoms): from 10 s (256 k-points, light settings) to 24 s (256 k-points, spin-polarised, light settings) on 4 vCPUs (Intel Xeon), summing to 84 s.", "r²SCAN relaxation (8 atoms, 338 k-points, 5 steps): 10 s on 16 vCPUs (Intel Xeon).", "r²SCAN single point with band energies (8 atoms, 392 k-points, bands at 180 k-points): 13 s on 16 vCPUs (Intel Xeon).", "Together these used 13 vCPU-minutes."]}}